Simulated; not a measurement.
{"step": "RhCl2* → RhCl* + Cl*", "face": "Rh(111)", "about": "Part of a network of reactions for the thermal atomic layer deposition of Rh on itself. The slab was cut from the crystal at rev-vdW-DF2's lattice (a = 3.811 Å), and is 6.6 Å thick, with its lowest 50% of atoms held. In rev-vdW-DF2's tests of this slab with Cl, CO and an adatom, a finer k-mesh than the energies' moved an energy of adsorption by up to 0.01 eV (0.6%), a wider cell (where the site was the same) by 0.04 eV (2.1%), and more held layers by 0.06 eV (3.0%), where the percentages are of those energies' mean size. The clean slab has no moment in rev-vdW-DF2, but r²SCAN+rVV10 has a magnetic state that is 3 meV an atom lower, which isn't used.", "method": "Plane-wave PAW DFT in our DFT code. rev-vdW-DF2 made the structures and vibrations, from starts that learned potentials proposed, and r²SCAN+rVV10, optB88-vdW and RPBE are single points on those structures. optB88-vdW is close kin to rev-vdW-DF2, so their agreement shows little, and RPBE has no dispersion, so it binds large fragments too weakly. A star marks what is adsorbed. Each fragment is alone in its cell on a clean face, where a film that grows is crowded and rough. Energies are electronic, with no zero-point energy unless they say so. The slab is Rh64, with its lowest 32 atoms held, in a cell of 1.01 nm² by 22.5 Å, with a dipole correction. Its k-mesh is 2×2 shifted for structures and 3×3 shifted for energies, which are extrapolated from a Gaussian smearing of 0.2 eV. Each energy had a search for lower electronic states. rev-vdW-DF2's also tested for a magnet, and the other methods have spin only where it found one. Wavenumbers are with the slab held still, so by the reduced mass the stretch of a bond to one of its atoms is too low, by up to about half where that atom is much the lighter. Reactants and products are each at their lowest found, and apart, from runs that aren't among those timed here. Atoms count as bonded within 1.22 times the sum of their covalent radii plus 0.1 Å, and hollows of different stacking aren't told apart.", "search": "The learned potential PET-MAD began 18 scans and 40 guesses with the bonds half made, and refined the lowest, which it also tried at 24 other places. Another learned potential climbed from 32 copies of the lowest tops. DFT tried 4 of the lowest paths, and a lower one may exist. Moves between sites and conformers are taken to be faster than the step. One calculator jumped between all these structures, which is the likely cause of any warning on its trajectory's energy.", "known_errors": ["Against 15 barriers of small molecules on Ru, Rh, Ir and NiAl, derived from measurements (three are those of functionals that match molecular beams, one of them RPBE), the mean absolute error was 0.41 eV (46% of the mean size) in rev-vdW-DF2, 0.50 (55%) in r²SCAN+rVV10, 0.35 (39%) in optB88-vdW and 0.16 (18%) in RPBE. On average rev-vdW-DF2 put the 7 from the gas 0.56 eV (77%) too low, the 5 splittings on the surface 0.29 eV (31%) too low and the 3 recombinations 0.28 eV (22%) too high. In rev-vdW-DF2, 29 differences between them of over 0.2 eV (0.87 on average) were 58% off, and 86% had the right sign. So rev-vdW-DF2 missed our pass mark (0.2 eV and 25%, with differences under 50% off and 85% right in sign). RPBE met it. Trends between faces are barely tested. No measured case had a halogen, a precursor or a large ligand, or was on Mo or a silicide.", "In all 26 whole reactions that were checked against tabulated enthalpies (of metal halides, carbonyls and RuO₄), all four methods put the way from the gaseous precursor to the film too far uphill, by a mean 1.6 to 1.9 eV a molecule (47% to 57% of the mean size). Their spread doesn't show this error, and how it's shared among the steps is unknown.", "A random 162 steps were searched again on PET-MAD alone, about three times as hard and from another seed. In rev-vdW-DF2 its top was over 0.1 eV lower (about 14% of a typical barrier) in 24, and that much higher in 11. Only 10 of the lower ones were converged saddles that lead to the products, and those were at most 0.5 eV lower.", "As a test of the program alone, VASP made r²SCAN+rVV10 single points on the same structures for 1099 steps of smaller fragments without spin. Its barriers differed from our DFT code's by a mean 0.004 eV (0.6% of their mean size), and by at most 0.03."], "outcome": "The top is a saddle that was converged on DFT's forces, with a negative curvature along its mode. DFT relaxations from its two sides gave the structures before and after it. Those could stop at 0.05 eV/Å, so either may be a shelf and no true minimum.", "top_above_the_reactants_eV": {"rev-vdW-DF2": 0.32, "r²SCAN+rVV10": 0.32, "optB88-vdW": 0.31, "RPBE": 0.29, "range": "0.03 eV, 10% of their mean size (0.01 eV without RPBE)"}, "reaction_energy_eV": {"rev-vdW-DF2": 0.17, "r²SCAN+rVV10": 0.16, "optB88-vdW": 0.18, "RPBE": 0.17, "range": "0.02 eV, 12% of their mean size (0.02 eV without RPBE)", "signs": "agree"}, "rates": {"about": "By transition-state theory, at kT/h over the highest in free energy of the top and the two sides, with no tunnelling, diffusion or count of equivalent paths. Where two fragments meet, a constant is per site, and is to be multiplied by both coverages. The adsorbate's atoms vibrate harmonically on a rigid slab, with imaginary modes and those under 50 cm⁻¹ raised to that, which understates the entropy of what is loosely bound.", "°C": [200, 300, 400], "forward": {"rev-vdW-DF2_zero_point_change_to_the_top_eV": -0.01, "rev-vdW-DF2_prefactor_over_the_top_at_300_°C_per_s": "3.3e+12", "log10_rate_constant_per_s": {"rev-vdW-DF2": [9.2, 9.8, 10.2], "r²SCAN+rVV10": [9.2, 9.8, 10.2], "optB88-vdW": [9.3, 9.9, 10.3], "RPBE": [9.5, 10.1, 10.5], "range": [0.3, 0.3, 0.3], "range_without_RPBE": [0.1, 0.1, 0.1]}}, "backward": {"rev-vdW-DF2_zero_point_change_to_the_top_eV": -0.01, "rev-vdW-DF2_prefactor_over_the_top_at_300_°C_per_s": "4.3e+12", "log10_rate_constant_per_s": {"rev-vdW-DF2": [11.1, 11.4, 11.6], "r²SCAN+rVV10": [11.0, 11.3, 11.5], "optB88-vdW": [11.3, 11.6, 11.7], "RPBE": [11.5, 11.7, 11.8], "range": [0.5, 0.4, 0.3], "range_without_RPBE": [0.3, 0.3, 0.2]}}}, "in_rev-vdW-DF2": {"apart": {"RhCl2*": "Rh to 3 Rh; Cl to 2 Rh; Cl to 1 Rh", "RhCl*": "Rh to 3 Rh; Cl to 1 Rh", "Cl*": "Cl to 3 Rh"}, "along_the_path": {"before": {"eV_against_the_top_on_the_structures_mesh": -0.27, "parting_Rh1–Cl2_Å": 2.36, "bonded": "Rh to 3 Rh; Cl to 2 Rh; Cl to 1 Rh"}, "top": {"eV_against_the_top_on_the_structures_mesh": 0.0, "parting_Rh1–Cl2_Å": 3.07, "bonded": "Rh to 3 Rh; Cl to 2 Rh; Cl to 1 Rh"}, "after": {"eV_against_the_top_on_the_structures_mesh": -0.11, "parting_Rh1–Cl2_Å": 3.66, "bonded": "Rh to 3 Rh; Cl to 3 Rh; Cl to 1 Rh"}}, "at_the_top": {"bonds_to_the_slab_Å": {"Rh1–Rh(s)": [2.46, 2.48, 2.71], "Cl2–Rh(s)": [2.33, 2.49], "Cl3–Rh(s)": [2.42]}, "own_bonds_Å": {"Rh1–Cl3": 2.29}, "bader_charge_e": -0.53, "bader_charges_e": {"Rh1": 0.24, "Cl2": -0.39, "Cl3": -0.38}, "work_function_eV": {"clean": 5.43, "with_it": 5.28}, "d_band_centre_of_the_bonded_atoms_when_clean_eV": -1.77, "largest_move_of_a_slab_atom_Å": 0.1, "wavenumbers_cm-1": "55i 54 72 98 106 167 185 250 274", "structure_Å": "Rh1 0.00 0.00 1.98; Cl2 -2.89 -1.05 2.05; Cl3 1.95 1.11 2.46; Rh(s) -1.65 -0.99 0.07; Rh(s) 1.06 -1.04 0.00; Rh(s) -0.35 1.42 0.00; Rh(s) -4.38 -0.97 0.06; Rh(s) 2.39 1.35 0.09"}}, "run_times": ["a search for a fragment's poses with the learned potential PET-MAD (67 atoms): 296 s on 16 vCPUs (AMD EPYC).", "a search for a step's saddles with the learned potential PET-MAD (67 atoms): 532 s on 16 vCPUs (AMD EPYC).", "rev-vdW-DF2 search for a saddle and its ends in our DFT code, with the learned potential PET-MAD choosing the steps, 2 runs (67 atoms): 395 to 739 s each on 16 vCPUs (AMD EPYC).", "rev-vdW-DF2 relaxation of a slab in our DFT code (64 atoms): 27 s on 16 vCPUs (AMD EPYC).", "rev-vdW-DF2 single point on a slab in our DFT code, with a search for lower electronic states, 3 runs (64 to 67 atoms): 21 to 347 s each on 16 vCPUs (AMD EPYC).", "r²SCAN+rVV10 single point on a slab in our DFT code, with a search for lower electronic states, 2 runs (64 to 67 atoms): 103 to 171 s each on 16 vCPUs (AMD EPYC).", "optB88-vdW single point on a slab in our DFT code, with a search for lower electronic states, 2 runs (64 to 67 atoms): 43 to 61 s each on 16 vCPUs (AMD EPYC).", "RPBE single point on a slab in our DFT code, with a search for lower electronic states, 2 runs (64 to 67 atoms): 26 to 37 s each on 16 vCPUs (AMD EPYC).", "searches for saddles and their ends with a learned potential, and not DFT (67 atoms): 20 s on one shared H100.", "rev-vdW-DF2 force constants of an adsorbate by finite differences in our DFT code (67 atoms): 285 s on 16 vCPUs (AMD EPYC)."]}